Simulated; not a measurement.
{"conductor": "Ir (fcc)", "boundary": "Σ7 (111) twist boundary", "disorientation_deg": 38.2, "series": ["The resistance of grain boundaries in Ir (fcc): twist on (111)", "The resistance of the Σ7 (111) twist boundary in cubic conductors"], "method": "Landauer transmission at zero bias between two semi-infinite perfect crystals, from plane-wave PAW DFT in our DFT code, in r²SCAN, PBEsol, LAK (the meta-GGA of Lebeda, Aschebrock and Kümmel) and PBEsol+SOC (with spin–orbit coupling), all on one structure. The junction's potential comes from a slab of 154 atoms, with about 15 Å or more of each crystal, k-points that span 38 Å or more, a Gaussian smearing of 0.1 eV and no search for lower electronic states. The program then solved that slab again with Fermi–Dirac occupations at 300 K, on k-points that it chose for an error of 1% in the resistance (256 inequivalent ones in r²SCAN, where the table of runs counts the first run's). Each crystal's potential comes from a bulk run of its own. The plane waves fade out smoothly around 570 eV in r²SCAN, 330 eV in PBEsol, 570 eV in LAK and 330 eV in PBEsol+SOC. The conductance per area, G, is averaged over the electrons' energies at 300 K, with the atoms at rest, and is summed over 552 inequivalent k-points in r²SCAN, which the program refined. With G₁ and G₂ the perfect crystals' ballistic conductances, the specific resistance is 1/G − (1/G₁ + 1/G₂)/2, a formula that takes the arriving electrons' directions to be randomised. 1 fΩ m² is 10⁻¹⁵ Ω m².", "structure_found_by": "The clean boundary is flat, ordered and at 0 K. 6,148 trials on interatomic potentials, ranked by the learned potential PET-MAD, proposed its forms. r²SCAN relaxed the best in a periodic bicrystal, whose boundaries are about 13 Å apart, and this is the lowest that ended soundly, or the simplest that ties with it. It was then set between two perfect crystals at r²SCAN's lattice, which were held at the offset of that bicrystal's grains, and r²SCAN relaxed the 18 Å between them again, in a slab with about 7 Å or more of each.", "tests": "On 15 ordered grain boundaries in 11 conductors, 25 Å of each crystal in the slab changed the resistance by at most 0.5%. Relaxing a region about 10 Å thicker around each of those boundaries changed its resistance by at most 2%. As a second code, SIESTA with TBtrans repeated 200 of our smaller ordered boundaries in PBEsol, on the same structures and by the same formula. Of those, 95 had a guest, and 183 were drawn at random. It gave no result on 2 more. Our DFT code's whole resistance differed from SIESTA's by a median 1.3%, and by at most 20%.", "lab_check": "This method missed its lab check. As a share of what measured polycrystals show for each boundary crossed, which is itself uncertain by up to twofold, the median resistance of clean coincidence boundaries was about 90% in Al, 20% in Cu and 20% in Ni. Against less certain measurements it was about 50% in Au and 80% in Mo. Aluminium's coherent twin resisted 9 times as much as in its one measurement, in each of two programs. Earlier studies by this method missed too, as real boundaries in bulk metals resisted more than the calculated ones.", "doubts": ["Some of these results are doubtful; see the notes after them."], "results": {"r²SCAN": {"specific_resistance_fOhm_m2": 0.49, "conductance_per_fOhm_m2": 0.9817, "perfect_crystal's_ballistic_conductance_per_fOhm_m2": 1.89, "percent_of_channels_reflected": 48.1, "percent_that_must_reflect_for_want_of_a_channel_at_the_same_wavevector_of_this_cell": 4.0, "program's_estimate_of_the_k_sum's_error_in_the_conductance_percent": 0.6}, "PBEsol": {"specific_resistance_fOhm_m2": 0.479, "conductance_per_fOhm_m2": 0.9988, "perfect_crystal's_ballistic_conductance_per_fOhm_m2": 1.92, "percent_of_channels_reflected": 47.9, "percent_that_must_reflect_for_want_of_a_channel_at_the_same_wavevector_of_this_cell": 4.0, "program's_estimate_of_the_k_sum's_error_in_the_conductance_percent": 0.7}, "LAK": {"specific_resistance_fOhm_m2": 0.512, "conductance_per_fOhm_m2": 0.9524, "perfect_crystal's_ballistic_conductance_per_fOhm_m2": 1.86, "percent_of_channels_reflected": 48.7, "percent_that_must_reflect_for_want_of_a_channel_at_the_same_wavevector_of_this_cell": 4.0, "program's_estimate_of_the_k_sum's_error_in_the_conductance_percent": 0.6}, "PBEsol+SOC": {"specific_resistance_fOhm_m2": 0.506, "conductance_per_fOhm_m2": 0.9461, "perfect_crystal's_ballistic_conductance_per_fOhm_m2": 1.81, "percent_of_channels_reflected": 47.9, "percent_that_must_reflect_for_want_of_a_channel_at_the_same_wavevector_of_this_cell": 4.0, "program's_estimate_of_the_k_sum's_error_in_the_conductance_percent": 0.7}}, "range_across_methods_as_percent_of_their_mean": 6.5, "resistivity_that_one_such_boundary_across_a_line_every_10_nm_would_add_uOhm_cm": {"r²SCAN": 4.9, "PBEsol": 4.79, "LAK": 5.12, "PBEsol+SOC": 5.06}, "copper_calculated_likewise": {"boundary": "Σ7 (111) twist boundary", "specific_resistance_fOhm_m2": {"r²SCAN": 0.103, "PBEsol": 0.105, "LAK": 0.103}, "this_boundary's_over_that": {"r²SCAN": 4.8, "PBEsol": 4.6, "LAK": 5.0}}, "the_boundary": {"about": "In r²SCAN, for the clean boundary in the periodic bicrystal. A bond joins atoms within 3.28 Å. An atom is disturbed if its neighbours lie, as a root mean square, over a tenth of the shortest bond from their places in either grain.", "lattice_constants_A": [3.845, 3.845, 3.845], "energy_J_m2": 0.9, "excess_volume_A3_per_A2": 0.14, "repeat's_area_A2": 44.8, "the_boundary's_plane_is": "no mirror or glide plane", "disturbed_atoms_per_nm2": 31.2, "net_bonds_missing_per_nm2": 6.7, "shortest_distances_A": {"bicrystal": {"Ir–Ir": 2.55}, "bulk": {"Ir–Ir": 2.72}}}, "its_electrons": {"method": "r²SCAN", "percent_reflected_at_0.15_eV_below_the_Fermi_level_at_it_and_0.15_eV_above": [48, 48, 48], "least_and_most_Bader_charge_e": {"between_the_crystals": {"Ir": [-0.04, 0.03]}, "in_the_lower_crystal": {"Ir": 0.0}}}, "structure": {"repeat_in_the_plane_A": [[7.1933, 0.0, 0.0], [3.5966, 6.2296, 0.0]], "lower_crystal": {"fills_the_heights_below_A": 4.506, "vectors_A": [[0.5138, -2.6698, 0.0], [2.569, -0.8899, 0.0], [1.0276, -1.1866, 2.2199]], "atoms_A": [["Ir", 1.541, 2.373, 5.616]]}, "atoms_between_A": [["Ir", 1.54, 2.37, 5.62], ["Ir", 4.111, 1.483, 5.614], ["Ir", 6.68, 0.594, 5.616], ["Ir", 5.653, 5.933, 5.617], ["Ir", 8.225, 5.043, 5.62], ["Ir", 3.597, 4.153, 5.617], ["Ir", 6.164, 3.266, 5.62], ["Ir", 9.252, 3.854, 7.829], ["Ir", 7.191, 2.075, 7.828], ["Ir", 6.682, 4.75, 7.83], ["Ir", 2.572, 1.184, 7.845], ["Ir", 4.622, 2.965, 7.846], ["Ir", 5.14, 0.301, 7.846], ["Ir", 4.111, 5.636, 7.847], ["Ir", 7.71, 3.559, 10.034], ["Ir", 9.757, 5.327, 10.056], ["Ir", 5.154, 4.45, 10.057], ["Ir", 1.021, 0.902, 10.058], ["Ir", 3.607, 0.004, 10.068], ["Ir", 5.647, 1.788, 10.07], ["Ir", 3.082, 2.66, 10.069], ["Ir", 3.605, 4.163, 12.208], ["Ir", 5.642, 5.935, 12.209], ["Ir", 6.682, 0.581, 12.212], ["Ir", 8.235, 5.028, 12.262], ["Ir", 6.179, 3.284, 12.267], ["Ir", 1.527, 2.368, 12.272], ["Ir", 4.115, 1.486, 12.373], ["Ir", 7.738, 3.568, 14.532], ["Ir", 4.672, 0.021, 14.632], ["Ir", 5.149, 2.677, 14.642], ["Ir", 2.608, 1.77, 14.641], ["Ir", 7.238, 0.889, 14.694], ["Ir", 5.675, 5.344, 14.696], ["Ir", 3.123, 4.466, 14.698], ["Ir", 6.712, 2.389, 16.836], ["Ir", 7.239, 5.047, 16.836], ["Ir", 2.082, 3.263, 16.837], ["Ir", 9.791, 5.952, 16.847], ["Ir", 1.591, 0.599, 16.849], ["Ir", 4.653, 4.147, 16.849], ["Ir", 4.145, 1.488, 16.871], ["Ir", 4.146, 5.643, 19.058], ["Ir", 6.204, 3.865, 19.059], ["Ir", 8.253, 2.084, 19.06], ["Ir", 8.771, 4.75, 19.06], ["Ir", 3.628, 2.974, 19.076], ["Ir", 5.69, 1.196, 19.077], ["Ir", 3.119, 0.299, 19.078], ["Ir", 4.664, 0.006, 21.285], ["Ir", 7.229, 0.897, 21.289], ["Ir", 2.603, 1.783, 21.286], ["Ir", 5.173, 2.68, 21.285], ["Ir", 7.743, 3.566, 21.292], ["Ir", 3.118, 4.456, 21.289], ["Ir", 5.688, 5.346, 21.289]], "upper_crystal": {"fills_the_heights_above_A": 22.4, "vectors_A": [[2.0552, -1.7799, 0.0], [2.569, 0.8899, 0.0], [1.5414, -0.2966, 2.2199]], "atoms_A": [["Ir", 6.716, 6.533, 19.07]]}}, "notes_on_the_results": {"doubts": ["In PBEsol+SOC: the program didn't reach its target for the k-points."]}, "run_times": ["r²SCAN relaxation between two leads, in our DFT code (98 atoms): 20 s on one H100.", "r²SCAN transmission in our DFT code (154 atoms): 3,276 s on one H200.", "PBEsol transmission in our DFT code (154 atoms): 622 s on one H200.", "LAK transmission in our DFT code (154 atoms): 4,234 s on one H200.", "PBEsol+SOC transmission in our DFT code (154 atoms): 4,689 s on one H100."]}